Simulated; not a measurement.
{"property": "formation energy and charge levels of a defect in a 2D semiconductor or insulator", "host": "monolayer MoSe₂ (2H)", "formula": "MoSe2", "defect": "Bi on a site of Mo", "symbol": "Bi_Mo", "series": ["Atoms on a site of Mo, in monolayer MoSe₂, with what is put in changing", "Monolayers with Bi on the site of a cation, with the host changing"], "method": "Plane-wave PAW DFT in our DFT code, on a free-standing monolayer that repeats only in its plane, with no symmetry and no vibrations. r²SCAN+rVV10 made 68 rough relaxations in a cell of 48 sites at one k-point, from different sites, remade bonds, random moves and net spins, and from the lowest neutral shapes among 120 relaxations in the learned potential PET-MAD and in another. r²SCAN+rVV10 relaxed the lowest few at each charge in the main cell of 108 sites at Γ, and HSE06, which has no dispersion here, relaxed the lowest few of those, and each charge's shape at the next. r²SCAN+rVV10 also tried HSE06's lowest. rev-vdW-DF2 relaxed only r²SCAN+rVV10's lowest, or failing that HSE06's. Each of these three functionals has its own lattice, which is held. Forces were brought under 0.025 eV/Å. The charges from −2 to +2 were tried. The screened hybrid is a single point on HSE06's structure. It is r²SCAN with a share of exact exchange that follows the sheet's calculated screening, from 6% at short range to 100% at long range. Spin–orbit coupling is only in the values that name it, which are single points with any moment along the normal. Each listed charge's lowest state in the main cell was tested by our DFT code's search for lower electronic states. A charged cell is corrected to a lone defect by our own form of the dielectric-slab correction (after Komsa and others, Phys. Rev. X 4, 031044), with r²SCAN+rVV10's static polarisabilities and the far atoms' potentials.", "lab_check_and_known_error": "This kind missed its lab check for levels, sites and ionisation energies, and passed it for the type of doping. The levels were measured by tunnelling in Mo and W dichalcogenides on substrates, while these sheets are free, and are themselves uncertain by 0.1 to 0.35 eV. With spin–orbit shifts added, HSE06's one-electron levels missed 21 measured depths by 0.30 eV on average (14% of the gap, against a mark of 10%), mostly by being shallower, and ordered 87% of clearly different pairs rightly. Its charge transition levels missed 12 by 0.29 eV (15%), the screened hybrid's by 0.27 (14%), and both ordered only 55% rightly. HSE06 had the measured type of doping in 24 of 26 cases, and the site, shape or spin in 10 of 14, some of them measured on thicker crystals, and two hosts' ionisation energies missed by 3% on average. Before doubtful measurements were set aside those were 25 of 29, 10 of 15 and, for three hosts, 6%. No formation energy was checked against a measurement. In r²SCAN+rVV10, and mostly in Mo and W dichalcogenides, a cell about twice as large moved formation energies and levels by 0.02 eV on average (under 1% of the mean energy or gap), though a shallow carrier's can move by 0.2. In that functional VASP repeated 49 formation energies to 0.02 eV on average (0.7% of their mean size), and 99 levels to under 0.01 eV (0.3% of the gap). In 59 cases from across this kind, a search with three times the starts found an HSE06 state that was over 0.1 eV lower (4% of a typical gap) at 10 of 195 charges, by up to 0.85 eV, though at none in a Mo or W dichalcogenide.", "definitions": "A defect counts as named while its guests stay near their sites and no other atom leaves its own by most of a bond. Other defects of the same atoms, such as swaps, weren't searched in full. Charge transition levels are thermodynamic, between the lowest shapes and spins found at each charge, and include the weakly screened energy of charging a sheet in vacuum. Of the band gaps, only the screened hybrid's and G₀W₀'s have that energy too, so a level just beyond another method's edge (a negative depth) can be inside a free sheet's gap. The screened hybrid's depths can be a few tenths of an eV too large, as its gap is mostly wider than G₀W₀'s and lacks spin–orbit coupling. A substrate or a dielectric would narrow the gap, and make donors and acceptors shallower. A carrier spreads over the cell if its mean weight on the outer half of the atoms is over 60% of that on all. A charge that is only such a carrier isn't counted, and a method that doesn't hold a charge has no value for its levels. A defect that is positive at mid-gap acts as a donor, and one that is negative as an acceptor, while a neutral one may still be a deep trap. There two charges are given where a level lies within 0.1 eV, and a neutral defect's spread carrier counts as given up. The screening length is 2π times the in-plane polarisability. One-electron levels are Kohn–Sham eigenvalues above that method's valence band, aligned by the far atoms with no charge correction. They're among the ten bands on either side of the last filled one, less those that spread over the cell. Without spin or spin–orbit coupling each holds two electrons. HSE06's solid reservoirs have r²SCAN+rVV10's cells, which are scaled to its own minimum unless they hold layers, chains or molecules. In a limit that is rich in one of the host's elements, the monolayer sets the other's, and no further compound is considered. A method in which the monolayer is unstable against its elements has no such limits. Heights count from the bent sheet, and nearest atoms are in Å from the defect's middle, with z along the normal. Moments are Hirshfeld's. A small v is a vacancy.", "notes": ["Bi_Mo(+1) has another spin within 0.05 eV in HSE06, so its spin is undecided.", "Bi_Mo(-1) has opposed moments in HSE06, which favours them, so it may be a broken-symmetry stand-in for the true spin state. Its largest moment is 0.3 μB there, and 0.0 in r²SCAN+rVV10.", "Bi_Mo(-2) has its Bi 0.01 Å from the site in r²SCAN+rVV10, from which rev-vdW-DF2 starts, against HSE06's 0.16.", "In r²SCAN+rVV10 the level to the charge +2 lies well inside the valence band, and isn't listed.", "In the screened hybrid the charge -2 is stable over less than 0.15 eV, which is within the method's error."], "host_values": {"lattice_constants_Å": {"HSE06": [3.281], "r²SCAN+rVV10": [3.304], "rev-vdW-DF2": [3.304]}, "bonds_in_HSE06_Å": {"Mo–Se": [2.51]}, "band_gap_eV": {"HSE06": 1.98, "screened hybrid": 2.44, "r²SCAN+rVV10": 1.57, "rev-vdW-DF2": 1.49, "r²SCAN+rVV10 with spin–orbit coupling": 1.46, "G₀W₀ from r²SCAN, on HSE06's structure": 2.18}, "valence_band_from_the_vacuum_eV": {"HSE06": -5.72, "screened hybrid": -5.99, "r²SCAN+rVV10": -5.58, "rev-vdW-DF2": -5.53, "r²SCAN+rVV10 with spin–orbit coupling": -5.48}, "static_screening_length_in_r²SCAN+rVV10_Å": 49.5, "carriers_trapped_by_the_perfect_sheet": {"about": "In the same cells and methods, the sheet with no defect was searched for a pair of holes or of electrons that traps itself, from joined atoms and broken bonds, and in HSE06 for a single carrier, from a few distortions. A positive depth means that they are lower trapped than in the band, and a negative one that the state is metastable. No barrier to trapping was calculated, and none of this was checked against a measurement.", "states": [{"carriers": "an electron", "structure_in_HSE06": "No bond is made or broken. The largest moment is 0.53 μB, on Mo.", "transition": "(0/-1)", "below_the_conduction_band_eV": {"HSE06": -0.29, "screened hybrid": -0.07}}]}, "formation_energy_eV_per_formula_unit": {"HSE06": -2.31, "r²SCAN+rVV10": -2.05, "rev-vdW-DF2": -1.85}}, "formation_energy_when_neutral_eV": {"from solid Bi (R-3m) and bcc Mo": {"HSE06": 5.65, "r²SCAN+rVV10": 5.17, "rev-vdW-DF2": 5.0}, "on the two limits": "They are lower bounds, since a guest's own compounds with the host's elements may form first, which can raise them by several eV.", "Mo-rich, with Bi from solid Bi (R-3m)": {"HSE06": 5.65, "r²SCAN+rVV10": 5.17, "rev-vdW-DF2": 5.0}, "Se-rich, with Bi from solid Bi (R-3m)": {"HSE06": 3.34, "r²SCAN+rVV10": 3.12, "rev-vdW-DF2": 3.15}}, "charge_with_the_Fermi_level_at_mid_gap": {"HSE06": "0 or -1", "screened hybrid": "0 or -1", "r²SCAN+rVV10": "0 or -1", "rev-vdW-DF2": "0 or -1"}, "charges_stable_within_the_gap": {"HSE06": [1, 0, -1], "screened hybrid": [1, 0, -1, -2]}, "charge_transition_levels": [{"transition": "(+1/0)", "from_the_vacuum_eV": {"HSE06": -5.47, "screened hybrid": -5.48, "r²SCAN+rVV10": -5.5, "rev-vdW-DF2": -5.55, "r²SCAN+rVV10 with spin–orbit coupling": -5.49}, "above_the_valence_band_eV": {"HSE06": 0.25, "screened hybrid": 0.51, "r²SCAN+rVV10": 0.08, "rev-vdW-DF2": -0.02, "r²SCAN+rVV10 with spin–orbit coupling": -0.01}, "below_the_conduction_band_eV": {"HSE06": 1.72, "screened hybrid": 1.93, "r²SCAN+rVV10": 1.49, "rev-vdW-DF2": 1.51, "r²SCAN+rVV10 with spin–orbit coupling": 1.47}}, {"transition": "(0/-1)", "from_the_vacuum_eV": {"HSE06": -4.68, "screened hybrid": -4.69, "r²SCAN+rVV10": -4.73, "rev-vdW-DF2": -4.78, "r²SCAN+rVV10 with spin–orbit coupling": -4.71}, "above_the_valence_band_eV": {"HSE06": 1.05, "screened hybrid": 1.3, "r²SCAN+rVV10": 0.85, "rev-vdW-DF2": 0.75, "r²SCAN+rVV10 with spin–orbit coupling": 0.77}, "below_the_conduction_band_eV": {"HSE06": 0.93, "screened hybrid": 1.14, "r²SCAN+rVV10": 0.72, "rev-vdW-DF2": 0.74, "r²SCAN+rVV10 with spin–orbit coupling": 0.69}}, {"transition": "(-1/-2)", "caution": "Some of these results are doubtful; see the notes after them.", "from_the_vacuum_eV": {"HSE06": -3.67, "screened hybrid": -3.68, "r²SCAN+rVV10": -3.66, "rev-vdW-DF2": -3.7, "r²SCAN+rVV10 with spin–orbit coupling": -3.64}, "above_the_valence_band_eV": {"HSE06": 2.06, "screened hybrid": 2.31, "r²SCAN+rVV10": 1.92, "rev-vdW-DF2": 1.83, "r²SCAN+rVV10 with spin–orbit coupling": 1.84}, "below_the_conduction_band_eV": {"HSE06": -0.08, "screened hybrid": 0.13, "r²SCAN+rVV10": -0.35, "rev-vdW-DF2": -0.34, "r²SCAN+rVV10 with spin–orbit coupling": -0.38}, "notes_on_the_results": {"caution": ["In the screened hybrid the perfect sheet's own level for trapped electrons is deeper than this one or within 0.2 eV of it, so in this step the defect holds them little better, if at all."]}}], "agreement_of_the_methods": "HSE06, r²SCAN+rVV10 and rev-vdW-DF2 agree on the sign of the formation energy from the elements, and span 0.65 eV, or 12% of the largest. HSE06, screened hybrid, r²SCAN+rVV10 and rev-vdW-DF2 agree on its charge at mid-gap, though a level lies close to there. From the vacuum, the 4 functionals' (+1/0) levels span 0.08 eV, or 4% of HSE06's gap. From the vacuum, the 4 functionals' (0/-1) levels span 0.10 eV, or 5% of HSE06's gap. From the vacuum, the 4 functionals' (-1/-2) levels span 0.04 eV, or 2% of HSE06's gap.", "states": [{"charge": 1, "method": "HSE06", "net_spin_μB": 2, "structure": "One Bi lies on a site of Mo, with 6 Se at 2.76 Å and 6 Mo at 3.46 Å.", "largest_moments_μB": ["Mo 0.35", "Mo 0.35", "Mo 0.35", "Mo 0.35", "Mo 0.35", "Mo 0.35"], "Bader_charges_e": ["Bi +1.12"], "one_electron_levels_in_the_gap_eV": {"HSE06": ["0.05: up, filled, 71% on Mo, 28% on Se", "0.87: up, empty, 67% on Se, 26% on Mo, 7% on Bi", "1.37: up, empty, 73% on Mo, 26% on Se", "1.89 (×2): up, empty, 59% on Mo, 39% on Se", "0.07: down, filled, 47% on Mo, 47% on Se, 6% on Bi", "0.84 (×2): down, empty, 64% on Mo, 33% on Se", "1.32: down, empty, 49% on Mo, 48% on Se"], "r²SCAN+rVV10 with spin–orbit coupling": ["0.35: empty", "0.42: empty", "0.50: empty", "0.80: empty", "0.98: empty", "1.38: empty", "1.44 (×2): empty"]}, "charge_correction_eV": 0.72, "nearest_atoms": ["Bi 0.00 0.00 0.00", "Se 0.00 2.19 1.68", "Se 0.00 2.19 -1.68", "Se 1.90 -1.09 1.68", "Se 1.90 -1.09 -1.68", "Se -1.90 -1.09 1.68", "Se -1.90 -1.09 -1.68", "Mo 1.77 -2.96 0.00", "Mo 3.45 -0.05 0.00", "Mo 1.68 3.02 0.00", "Mo -1.78 -2.96 0.00", "Mo -1.68 3.02 0.00", "Mo -3.46 -0.05 0.00"], "next_states_found": [{"higher_by_eV": {"HSE06": 0.04}, "net_spin_μB": 0, "structure": "One Bi lies 0.05 Å sideways from a site of Mo, with 6 Se at 2.76 Å and 6 Mo at 3.41 (×2), 3.46 (×2), 3.48 and 3.50 Å. Its moments are opposed (a broken-symmetry state), so this isn't a true gap between multiplets."}, {"higher_by_eV": {"HSE06": 0.22}, "net_spin_μB": 0, "structure": "One Bi lies 0.11 Å sideways from a site of Mo, with 6 Se at 2.74 (×4) and 2.85 (×2) Å and 6 Mo at 3.31 (×2), 3.46 (×2) and 3.58 (×2) Å."}]}, {"charge": 0, "method": "HSE06", "net_spin_μB": 1, "structure": "One Bi lies 0.09 Å sideways from a site of Mo, with 6 Se at 2.74 (×4) and 2.82 (×2) Å and 6 Mo at 3.35 (×2), 3.46 (×2) and 3.54 (×2) Å.", "largest_moments_μB": ["Mo 0.40", "Mo 0.40", "Mo 0.23", "Mo 0.22"], "Bader_charges_e": ["Bi +1.13"], "one_electron_levels_in_the_gap_eV": {"HSE06": ["0.16: up, filled, 69% on Mo, 29% on Se", "0.29: up, filled, 66% on Mo, 32% on Se", "1.04: up, empty, 64% on Se, 29% on Mo, 6% on Bi", "1.60: up, empty, 71% on Mo, 28% on Se", "0.09: down, filled, 54% on Mo, 41% on Se, 6% on Bi", "0.30: down, filled, 60% on Mo, 37% on Se", "0.99: down, empty, 65% on Mo, 33% on Se", "1.32: down, empty, 49% on Se, 47% on Mo"], "r²SCAN+rVV10 with spin–orbit coupling": ["0.08: filled", "0.22 (×2): filled", "0.52: empty", "0.67: empty", "0.85: empty", "1.21: empty"]}, "nearest_atoms": ["Bi 0.00 0.00 0.00", "Se 1.91 -1.00 1.70", "Se 1.91 -1.00 -1.70", "Se -1.91 -0.99 1.70", "Se -1.91 -0.99 -1.69", "Se 0.00 2.27 -1.67", "Se 0.00 2.27 1.67", "Mo 1.71 -2.87 0.00", "Mo -1.72 -2.87 0.00", "Mo 3.45 0.01 0.00", "Mo -3.46 0.01 0.00", "Mo -1.67 3.12 0.00", "Mo 1.67 3.12 0.00"], "next_states_found": [{"higher_by_eV": {"HSE06": 0.12}, "net_spin_μB": 3, "structure": "One Bi lies on a site of Mo, with 6 Se at 2.79 Å and 6 Mo at 3.43 Å."}]}, {"charge": -1, "method": "HSE06", "net_spin_μB": 0, "structure": "One Bi lies on a site of Mo, with 6 Se at 2.76 Å and 6 Mo at 3.44 Å.", "largest_moments_μB": ["Mo -0.30", "Mo 0.30", "Mo -0.29", "Mo 0.29", "Se -0.07", "Se -0.07", "Se 0.07"], "Bader_charges_e": ["Bi +1.16"], "one_electron_levels_in_the_gap_eV": {"HSE06": ["0.07: up, filled, 61% on Mo, 35% on Se", "0.45 (×2): up, filled, 62% on Mo, 36% on Se", "1.28: up, empty, 56% on Se, 39% on Mo, 5% on Bi", "1.95: up, empty, 74% on Mo, 26% on Se", "0.07: down, filled, 61% on Mo, 35% on Se", "0.45 (×2): down, filled, 61% on Mo, 36% on Se", "1.28: down, empty, 56% on Se, 40% on Mo, 5% on Bi", "1.95: down, empty, 74% on Mo, 25% on Se"], "r²SCAN+rVV10 with spin–orbit coupling": ["0.01 (×2): filled", "0.34 (×2): filled", "0.41 (×2): filled", "0.87 (×2): empty"]}, "charge_correction_eV": 0.71, "nearest_atoms": ["Bi 0.00 0.00 0.00", "Se -1.89 -1.09 1.69", "Se -0.01 2.19 1.69", "Se -1.89 -1.09 -1.69", "Se -0.01 2.19 -1.69", "Se 1.89 -1.10 1.69", "Se 1.89 -1.10 -1.69", "Mo 3.44 -0.05 0.00", "Mo 1.68 3.00 0.00", "Mo -3.44 -0.05 0.00", "Mo -1.76 -2.96 0.00", "Mo 1.76 -2.96 0.00", "Mo -1.68 3.00 0.00"], "next_states_found": [{"higher_by_eV": {"HSE06": 0.15}, "net_spin_μB": 2, "structure": "One Bi lies 0.10 Å sideways from a site of Mo, with 6 Se at 2.77 (×4) and 2.84 (×2) Å and 6 Mo at 3.32 (×2), 3.44 (×2) and 3.52 (×2) Å."}]}, {"charge": -2, "method": "HSE06", "net_spin_μB": 1, "structure": "One Bi lies 0.16 Å sideways from a site of Mo, with 6 Se at 2.76 (×4) and 2.84 (×2) Å and 6 Mo at 3.28 (×2), 3.44 (×2) and 3.56 (×2) Å.", "largest_moments_μB": ["Mo 0.46", "Mo 0.46", "Mo -0.22", "Mo -0.21", "Se 0.12", "Se 0.12", "Mo 0.06"], "Bader_charges_e": ["Bi +1.14"], "one_electron_levels_in_the_gap_eV": {"HSE06": ["0.17: up, filled, 61% on Mo, 34% on Se, 5% on Bi", "0.42: up, filled, 62% on Mo, 35% on Se", "0.51: up, filled, 62% on Mo, 36% on Se", "0.85: up, filled, 62% on Se, 32% on Mo, 6% on Bi", "0.28: down, filled, 60% on Mo, 34% on Se, 6% on Bi", "0.60: down, filled, 65% on Mo, 33% on Se", "0.64: down, filled, 49% on Mo, 47% on Se", "1.49: down, empty, 53% on Se, 43% on Mo"], "r²SCAN+rVV10 with spin–orbit coupling": ["0.12: filled", "0.19: filled", "0.42: filled", "0.48: filled", "0.57: filled", "0.62: filled", "0.83: filled", "1.05: empty"]}, "charge_correction_eV": 2.92, "nearest_atoms": ["Bi 0.00 0.00 0.00", "Se -1.99 -1.15 1.68", "Se -1.99 -1.15 -1.68", "Se 1.76 -1.19 1.77", "Se 1.76 -1.19 -1.77", "Se -0.15 2.12 -1.77", "Se -0.15 2.12 1.77", "Mo 1.55 2.89 0.00", "Mo 3.28 -0.10 0.00", "Mo -3.56 -0.13 0.00", "Mo -1.90 -3.02 0.00", "Mo -1.80 2.92 0.00", "Mo 1.63 -3.03 0.00"]}], "run_times": ["r²SCAN+rVV10 single point in our DFT code (48 atoms): 16 s on 4 vCPUs (AMD EPYC).", "r²SCAN+rVV10 rough relaxations of the search, up to eight in turn, in our DFT code, 17 runs (48 atoms): 60 to 1,935 s each on 4 vCPUs (AMD EPYC 9755).", "relaxations with a learned potential, and not DFT (48 atoms): 8 s on one shared H100.", "relaxations with the learned potential PET-MAD, and not DFT (48 atoms): 194 s on 16 vCPUs (AMD EPYC).", "r²SCAN+rVV10 single point in our DFT code, 6 runs (108 atoms): 37 to 171 s each on 16 vCPUs (AMD EPYC, AMD EPYC 9755, Intel Xeon 6975P-C).", "r²SCAN+rVV10 relaxation in our DFT code, 10 runs (108 atoms): 130 to 433 s each on 16 vCPUs (AMD EPYC 9755, Intel Xeon 6975P-C, Intel Xeon Platinum 8259CL).", "HSE06 single point in our DFT code (108 atoms): 18 s on one H200.", "HSE06 relaxation in our DFT code, 13 runs (108 atoms): 15 to 73 s each on one H100.", "HSE06 search for a lower electronic state in our DFT code, 4 runs (108 atoms): 45 to 104 s each on one H100.", "r²SCAN+rVV10 search for a lower electronic state in our DFT code, 5 runs (108 atoms): 458 to 1,909 s each on 16 vCPUs (AMD EPYC 9755).", "screened hybrid single point in our DFT code (108 atoms): 23 s on one H200.", "screened hybrid single point with a search for a lower electronic state in our DFT code, 4 runs (108 atoms): 101 to 319 s each on one H100.", "rev-vdW-DF2 single point in our DFT code (108 atoms): 30 s on 16 vCPUs (AMD EPYC).", "rev-vdW-DF2 relaxation with a search for a lower electronic state in our DFT code, 4 runs (108 atoms): 101 to 298 s each on 16 vCPUs (AMD EPYC 9755, Intel Xeon 6975P-C).", "r²SCAN+rVV10 spin–orbit single point in our DFT code (108 atoms): 14 s on one H200.", "r²SCAN+rVV10 spin–orbit single point with a search for a lower electronic state in our DFT code, 4 runs (108 atoms): 20 to 64 s each on one H100."]}